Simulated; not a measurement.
{"formula": "La4Au3O4Cl", "space_group": "Amm2", "property": "relaxed structure and formation energy", "method": {"name": "r²SCAN", "program": "our DFT code", "known_error": "On oxides and halides in our tests, it missed measured formation enthalpies by 0.07 eV per atom and volumes by 1% on average. Its competing phases and elements may have used any of our builds. Put on one zero, their energies agreed within 0.13 meV per atom in nine of ten, but about one magnetic run in fifty ended in another state."}, "notes": ["A learned potential took the relaxation's first steps, and DFT finished it. No distortion of lower symmetry was looked for, except any that an order of spins or orbitals brings, so the crystal may be unstable against one.", "The values with spin–orbit coupling rest on a further run, with no atom moved. All the others leave it out. In our tests on six compounds, our DFT code and VASP differed by 0.01 eV per atom on average in the coupling's effect on the formation energy.", "The hull is built from a list of measured and predicted phases of these elements, in the same method. Most of those were relaxed by a learned potential and then loosely by DFT, which in a few left the potential's cell as it was.", "In our tests the cohesive energies of 22 transition metals missed by 0.4 eV per atom on average, and a compound carries its elements' errors in proportion.", "A label such as La1 counts that element's sites, in the structure's order.", "Our list of phases has no other structure of this formula, so none was compared.", "In our tests on compounds of Rh, Ir, Pd, Pt or Au with oxygen or a halogen, the gap in r²SCAN was typically 30 to 50% narrower than HSE06's, which may itself be too wide.", "With spin–orbit coupling a gap in r²SCAN is usually too narrow, so it needn't be nearer the real one than the gap without."], "structure": {"cell": {"a": 4.101, "b": 8.195, "c": 14.738}, "sites": [["La", "2a", 0, 0, 0], ["La", "2a", 0, 0, 0.4864], ["La", "4e", 0.5, 0.2452, 0.6577], ["Au", "2a", 0, 0, 0.7812], ["Au", "4e", 0.5, 0.2119, 0.8761], ["O", "2b", 0.5, 0, 0.0813], ["O", "2b", 0.5, 0, 0.5695], ["O", "4d", 0, 0.2441, 0.576], ["Cl", "2a", 0, 0, 0.2592]], "relaxed_in": "r²SCAN", "before_relaxation": {"source": "a calculated one, made by putting other elements into a structure from the Materials Project or the Crystallography Open Database and relaxing it with the learned potential PET-OMat", "space_group": "Amm2", "cell": {"a": 4.125, "b": 8.245, "c": 14.727}, "sites": [["La", "2a", 0, 0, 0], ["La", "2a", 0, 0, 0.4876], ["La", "4e", 0.5, 0.2451, 0.6575], ["Au", "2a", 0, 0, 0.7815], ["Au", "4e", 0.5, 0.2147, 0.8765], ["O", "2b", 0.5, 0, 0.082], ["O", "2b", 0.5, 0, 0.5701], ["O", "4d", 0, 0.2444, 0.5764], ["Cl", "2a", 0, 0, 0.262]]}}, "values": {"formation_energy_eV_per_atom": -2.651, "energy_above_hull_meV_per_atom": 30, "cohesive_energy_eV_per_atom": 5.87, "band_gap_eV": 1.41, "gap_is_direct": false, "least_direct_gap_eV": 1.95, "density_g_per_cm3": 8.35, "volume_Å3_per_atom": 20.64, "magnetic_order": "none", "formation_energy_with_spin_orbit_eV_per_atom": -2.632, "band_gap_with_spin_orbit_eV": 1.29, "least_direct_gap_with_spin_orbit_eV": 1.84, "dimensions_of_bonding": 3, "is_polar": true, "nearest_neighbours_Å": {"La–O": 2.37, "Au–Au": 3.03, "La–Cl": 3.29}, "neighbours": {"La1": "4 O at 2.38 Å and 5 Au (1 at 3.22 and 4 at 3.25 Å)", "La2": "4 O (2 at 2.39 and 2 at 2.40 Å), 1 Cl at 3.35 Å and 4 Au at 3.52 Å", "La3": "4 O (1 at 2.37, 2 at 2.38 and 1 at 2.39 Å), 3 Au (1 at 3.23 and 2 at 3.40 Å) and 2 Cl at 3.29 Å", "Au1": "4 Au at 3.03 Å and 5 La (1 at 3.22 and 4 at 3.40 Å)", "Au2": "3 Au (2 at 3.03 and 1 at 3.47 Å) and 5 La (1 at 3.23, 2 at 3.25 and 2 at 3.52 Å)", "O1, O2 and O3": "4 La at 2.37 to 2.40 Å", "Cl": "5 La (4 at 3.29 and 1 at 3.35 Å)"}, "shortest_distances_of_other_pairs_Å": {"La–La": 3.74}, "lowest_mixture_of_other_formulas": [{"formula": "LaAuO", "space_group": "P4/nmm", "share_of_atoms": 0.75, "formation_energy_eV_per_atom": -2.404, "structure_is_from": "Alexandria"}, {"formula": "LaOCl", "space_group": "P4/nmm", "share_of_atoms": 0.25, "formation_energy_eV_per_atom": -3.51, "structure_is_from": "the Materials Project"}], "energy_above_that_mixture_meV_per_atom": 30}, "notes_on_the_results": {"notes": ["Through its 4 O, La1 shares edges with 4 La, and corners with 4 La (La–O–La 118 to 119°). Through its 4 O and 1 Cl, La2 shares edges with 4 La, and corners with 8 La (La–O/Cl–La 117 to 118°). Through its 4 O and 2 Cl, La3 shares a face with 1 La, edges with 6 La, and corners with 5 La (La–O/Cl–La 114 to 126°). That count leaves out Au.", "The formation energy is relative to double hcp La, fcc Au, O₂ molecules and Cl₂ molecules.", "No moments survive from a start with parallel spins.", "The band gap is indirect, from a point near k = (0.01, 0.29, 0) to a point near k = (0.5, 0.41, 0). The least direct gap lies at the zone-boundary point k = (0.5, 0, 1). Here k is in the reciprocal axes of the conventional cell."]}, "run_times": {"relaxation_and_ground_state": ["The learned potential PET-MAD, first guess at the structure, which DFT may not use (12 atoms): 10 s on 4 vCPUs (AMD EPYC).", "Our DFT code, r²SCAN single point, 3 runs (12 atoms): from 11 s (24 k-points) to 32 s (168 k-points) on 4 vCPUs (Intel Xeon), summing to 66 s.", "Our DFT code, r²SCAN relaxation (12 atoms, 32 k-points, 5 steps): 19 s on 4 vCPUs (Intel Xeon).", "Our DFT code, r²SCAN single point with band energies, 4 runs (12 atoms, 32 k-points): from 17 s (bands at 10 k-points) to 44 s (bands at 72 k-points) on 4 vCPUs (Intel Xeon), summing to 2.0 min.", "Our DFT code, r²SCAN+SOC single point with band energies, 2 runs (12 atoms, 24 k-points): 20 s (with a search for the band edges over many further k-points) and 32 s (bands at 11 k-points) on 16 vCPUs (Intel Xeon).", "Together these used 28 vCPU-minutes."]}}